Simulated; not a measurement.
{"fragment": "SiI2", "formula": "SiI2", "face": "Cu(111)", "about": "Part of a network of reactions for the thermal atomic layer deposition of Cu on itself. The slab was cut from the crystal at rev-vdW-DF2's lattice (a = 3.608 Å), and is 6.2 Å thick, with its lowest 50% of atoms held. In rev-vdW-DF2's tests of this slab with Cl, CO and an adatom, a finer k-mesh than the energies' moved an energy of adsorption by up to 0.02 eV (1.4%), a wider cell (where the site was the same) by 0.03 eV (2.2%), and more held layers by 0.04 eV (3.0%), where the percentages are of those energies' mean size.", "method": "Plane-wave PAW DFT. rev-vdW-DF2 made the structures and vibrations, from starts that learned potentials proposed, and r²SCAN+rVV10, optB88-vdW and RPBE are single points on those structures. optB88-vdW is close kin to rev-vdW-DF2, so their agreement shows little, and RPBE has no dispersion, so it binds large fragments too weakly. A star marks what is adsorbed. Each fragment is alone in its cell on a clean face, where a film that grows is crowded and rough. Energies are electronic, with no zero-point energy unless they say so. The slab is Cu64, with its lowest 32 atoms held, in a cell of 0.90 nm² by 22.5 Å, with a dipole correction. Its k-mesh is 2×2 shifted for structures and 4×4 shifted for energies, which are extrapolated from a Gaussian smearing of 0.2 eV. Each energy had a search for lower electronic states. rev-vdW-DF2's also tested for a magnet, and the other methods have spin only where it found one. Free molecules and solids were relaxed in rev-vdW-DF2 too, in cells and meshes of their own, and each method has one cutoff for them and the slab. Atoms count as bonded within 1.22 times the sum of their covalent radii plus 0.1 Å, and hollows of different stacking aren't told apart. Wavenumbers are with the slab held still, so by the reduced mass the stretch of a bond to one of its atoms is too low, by up to about half where that atom is much the lighter.", "search": "The learned potential PET-MAD relaxed 112 starts, which were made by docking it at random sites. It then tried 64 changes to the lowest. Another learned potential relaxed 144 more starts. DFT relaxed 5 of the proposed structures.", "known_errors": ["Against 9 binding energies of H, O and small molecules on Ru, Rh and Ir, derived from measurements, the mean absolute error was 0.33 eV (29% of the mean size) in rev-vdW-DF2, 0.49 (43%) in r²SCAN+rVV10, 0.33 (29%) in optB88-vdW and 0.29 (25%) in RPBE. In rev-vdW-DF2, all of them were too strong. RPBE's error is mostly that of NH₃ and two alkanes, which it binds too weakly or not at all. In rev-vdW-DF2, 7 differences between them of over 0.2 eV (0.61 on average) were 25% off, and 100% had the right sign. So rev-vdW-DF2 missed our pass mark (0.2 eV and 25%, with differences under 50% off and 85% right in sign). Trends between faces are barely tested. No measured case had a halogen, a precursor or a large ligand, or was on Mo or a compound.", "A random 75 early fragments were searched again, about three times as hard and from another seed. In rev-vdW-DF2 that found a state over 0.1 eV lower (3% of a mean formation energy) in 6 of them, by at most 0.8 eV. The larger ones among them had had about 50 to 65 starts on PET-MAD, where later ones have 112."], "first_starts_that_became_something_else_on_PET-MAD": {"2 I* + Si*": 85, "SiI* + I*": 23}, "adsorption_energy_eV": {"reaction": "SiI2(g) → SiI2*", "rev-vdW-DF2": -2.28, "r²SCAN+rVV10": -2.82, "optB88-vdW": -2.24, "RPBE": -1.32, "range": "1.50 eV, 69% of their mean size (0.58 eV without RPBE)", "signs": "agree"}, "formation_energy_eV": {"reaction": "2 HI(g) + SiH4(g) → SiI2* + 3 H2(g)", "rev-vdW-DF2": -2.36, "r²SCAN+rVV10": -2.64, "optB88-vdW": -2.37, "RPBE": -1.35, "range": "1.29 eV, 59% of their mean size (0.28 eV without RPBE)", "signs": "agree"}, "desorption": {"about": "Whole, by detailed balance with an ideal gas, assuming that every collision sticks with no barrier, on 15 sites a nm². It may react sooner. The adsorbate's atoms vibrate harmonically on a rigid slab, with imaginary modes and those under 50 cm⁻¹ raised to that, which understates the entropy of what is loosely bound.", "°C": [200, 300, 400], "rev-vdW-DF2_zero_point_change_on_adsorbing_eV": 0.02, "free_energy_of_adsorption_at_10_Pa_eV": {"rev-vdW-DF2": [-0.94, -0.67, -0.41], "r²SCAN+rVV10": [-1.48, -1.22, -0.96], "optB88-vdW": [-0.9, -0.64, -0.38], "RPBE": [0.02, 0.29, 0.55]}, "log10_rate_constant_per_s": {"rev-vdW-DF2": [-6.3, -2.3, 0.5], "r²SCAN+rVV10": [-12.1, -7.1, -3.6], "optB88-vdW": [-5.9, -2.0, 0.8], "RPBE": [3.9, 6.2, 7.7], "range": [16.0, 13.3, 11.3], "range_without_RPBE": [6.2, 5.1, 4.4]}}, "in_rev-vdW-DF2": {"bonded": "I to 1 Cu; Si to 3 Cu", "bonds_to_the_slab_Å": {"I1–Cu(s)": [2.7], "Si2–Cu(s)": [2.31, 2.32, 2.43]}, "own_bonds_Å": {"I1–Si2": 2.68, "Si2–I3": 2.49}, "bader_charge_e": 0.02, "bader_charges_e": {"I1": -0.28, "Si2": 0.7, "I3": -0.4}, "work_function_eV": {"clean": 5.02, "with_it": 4.93}, "d_band_centre_of_the_bonded_atoms_when_clean_eV": -2.44, "largest_move_of_a_slab_atom_Å": 0.09, "wavenumbers_cm-1": "8 16 24 37 67 98 154 219 390", "structure_Å": "I1 0.00 0.00 2.75; Si2 0.04 -2.51 1.80; I3 0.11 -3.91 3.86; Cu(s) 0.03 0.29 0.07; Cu(s) 0.02 -4.15 0.01; Cu(s) -1.33 -1.97 0.00; Cu(s) 1.39 -1.96 0.00"}, "doubts": ["Some of these results are doubtful; see the notes after them."], "notes_on_the_results": {"doubts": ["In DFT 4 of its 5 starts didn't stay whole, and the lowest of those became 2 I* + Si*, so this minimum may be a high and short-lived one, whose energy is no guide to how strongly the face binds it."]}, "run_times": ["a search for a fragment's poses with the learned potential PET-MAD (67 atoms): 611 s on 16 vCPUs (AMD EPYC).", "relaxations with a learned potential, and not DFT (67 atoms): 24 s on one shared H100.", "rev-vdW-DF2 relaxation of a slab, 6 runs (64 to 67 atoms): 33 to 297 s each on 16 vCPUs (AMD EPYC, Intel Xeon).", "rev-vdW-DF2 single point on a slab, with a search for lower electronic states, 3 runs (64 to 67 atoms): 61 to 342 s each on 16 vCPUs (AMD EPYC, Intel Xeon).", "r²SCAN+rVV10 single point on a slab, with a search for lower electronic states, 2 runs (64 to 67 atoms): 156 to 884 s each on 16 vCPUs (AMD EPYC, Intel Xeon).", "optB88-vdW single point on a slab, with a search for lower electronic states, 2 runs (64 to 67 atoms): 51 to 114 s each on 16 vCPUs (AMD EPYC, Intel Xeon).", "RPBE single point on a slab, with a search for lower electronic states, 2 runs (64 to 67 atoms): 42 to 45 s each on 16 vCPUs (AMD EPYC).", "rev-vdW-DF2 force constants of an adsorbate by finite differences in the DFT code (67 atoms): 320 s on 16 vCPUs (AMD EPYC)."]}